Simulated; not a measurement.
{"formula": "Cs2Cu3VF12", "space_group": "C2/m", "property": "effective masses", "method": {"name": "r²SCAN+U without spin–orbit coupling or phonons, as the bare bands' conductivity masses, averaged over each edge's carriers at 300 K", "program": "The DFT code and BoltzTraP2 26.3.1"}, "notes": ["A carrier's mass is the harmonic mean over directions.", "The distance to the next band is the least at one k-point, among the states within 0.1 eV of the edge.", "A density-of-states mass is that of one band with both spins which would hold as many carriers.", "The moments are held in their order, which a real crystal may have lost at 300 K. Another order, even of nearly the same energy, can halve or double a heavy mass.", "Values are capped at 50 mₑ. A heavier mass is only rough, and the interpolation's noise can make it far too light.", "These masses can depend strongly on the U, and with the same U two codes differed by a quarter in one of our tests. Real carriers in such a crystal may hop as small polarons, which are left out.", "Coordinates of k are in the reciprocal axes of the conventional cell.", "The remaining notes are on the crystal's structure and ground state.", "r²SCAN+U can choose the wrong magnetic order, or give one to a crystal that really has none.", "With a U, an order of the d orbitals can distort a crystal far more than it really does."], "caution": "Some of these results are doubtful; see the notes after them.", "structure": {"cell": {"a": 12.238, "b": 7.04, "c": 7.765, "beta": 122.02}, "sites": [["Cs", "4i", 0.3859, 0, 0.66], ["Cu", "2a", 0, 0, 0], ["Cu", "4e", 0.25, 0.25, 0], ["V", "2c", 0, 0, 0.5], ["F", "4i", 0.0751, 0, 0.3439], ["F", "4i", 0.3189, 0, 0.0635], ["F", "8j", 0.1135, 0.1894, 0.657], ["F", "8j", 0.1222, 0.1952, 0.0601]], "relaxed_in": "r²SCAN+U (U = 1 eV on V)", "starting_structure": "a calculated one from the Alexandria database"}, "values": {"electron_mass_mₑ": 4.5, "electron_masses_by_direction_mₑ": {"along b": 1.9, "at 2° from a": 7.2, "at 2° from the normal to the ab plane": "over 50"}, "electron_density_of_states_mass_mₑ": 4.3, "effective_density_of_conduction_states_at_300_K_per_cm3": 2.2e+20, "conduction_bottom_at": "Γ", "distance_to_the_next_conduction_band_of_its_spin_eV": 0.07, "distance_to_the_conduction_bottom_of_the_other_spin_eV": 0.48, "hole_mass_mₑ": 16, "hole_masses_by_direction_mₑ": {"at 2° from the normal to the ab plane": 7.2, "at 2° from a": 36, "along b": 38}, "hole_density_of_states_mass_mₑ": 9.1, "effective_density_of_valence_states_at_300_K_per_cm3": 6.9e+20, "valence_top_at": "Γ", "distance_to_the_next_valence_band_of_its_spin_eV": 0.1, "distance_to_the_valence_top_of_the_other_spin_eV": 0.08}, "ground_state": {"method": "r²SCAN+U", "program": "dft", "energy_above_hull_meV_per_atom": 0, "magnetic_order": "ferrimagnetic"}, "notes_on_the_results": {"notes": ["Electrons, whose edge lies at Γ: 1.94 mₑ along b, 7.24 at 2° from a and 130 at 2° from the normal to the ab plane, with a harmonic mean of 4.53. Their density-of-states mass, that of one band with both spins which would hold as many carriers as all their valleys do, is 4.30 mₑ. At the edge's own wavevector, the next band of its spin lies 0.27 eV higher. Among the states within 0.1 eV of the edge, that vertical distance falls to about 0.07 eV. The other spin's edge lies about 0.48 eV higher.", "HSE06 puts the conduction bottom at zone-boundary point k = (1, 0, 0), so the electrons' masses may differ from these.", "The gap of these bands, 1.16 eV, is well under HSE06's, 3.29, but HSE06 can overstate the gaps of such compounds, so either may be the nearer.", "The remaining notes are on the crystal's structure and ground state.", "The crystal's structure is within 0.1 Å of space group R-3m.", "The crystal's relaxation began in space group R-3m with 18 atoms in the primitive cell, and didn't keep that symmetry.", "The crystal has moments on Cu, which has no U, and in our tests on such compounds the gap in r²SCAN+U was typically a third of HSE06's."], "on_the_method": {"known_error": "We have no test on magnets or on bands as narrow as its electrons' and holes', whose masses depend strongly on the functional and the U, and whose real carriers often hop as small polarons."}}, "run_times": {"this_property": ["r²SCAN+U single point with band energies, 5 runs (18 atoms, 144 k-points, spin-polarised): from 23 s (bands at 8 k-points) to 2.9 min (bands at 320 k-points) on 16 vCPUs (Intel Xeon), summing to 7.3 min.", "BoltzTraP2, band interpolation and Boltzmann transport (18 atoms, 9 bands, 328 irreducible k-points): 6 s on 4 vCPUs (AMD EPYC).", "Together these used 2.0 vCPU-hours."]}}